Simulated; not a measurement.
{"formula": "LiF", "space_group": "Fm-3m", "property": "the optical frequencies, with the atoms that move in each", "method": {"name": "lattice dynamics at Γ, starting from the crystal as relaxed in vdW-DF-cx", "program": "VASP 6.6.1", "run_in": "vdW-DF-cx", "as_run": ["VASP calculated the vibrations at Γ from displacements in vdW-DF-cx, for the relaxed crystal."], "in_general": "The harmonic frequencies at the zone centre of the primitive cell are calculated in the ground state's own method and magnetic order, for a metal or an insulator. They leave out the longitudinal shift, anharmonicity and the rest of the zone, so they can't show that a crystal is stable. Against 15 or more crystals' measurements, r²SCAN's and HSE06's highest frequency was typically 2 or 3% off, more if soft. Our DFT code gives the force constants, or VASP the forces on displaced atoms, from which our own scripts take them. The scripts impose the crystal's symmetry and the acoustic sum rule, and find the modes."}, "notes": ["VASP calculated the vibrations at Γ from displacements in vdW-DF-cx, for the relaxed crystal."], "structure": {"cell": {"a": 4.05}, "sites": [["Li", "4a", 0, 0, 0], ["F", "4b", 0.5, 0.5, 0.5]], "relaxed_in": "vdW-DF-cx", "starting_structure": "a measured one from the Crystallography Open Database"}, "values": {"lowest_optical_vibration_at_Γ_in_cm⁻¹": 313, "highest_vibration_at_Γ_without_the_longitudinal_shift_in_cm⁻¹": 313}, "notes_on_the_results": {"notes": ["Optical vibrations at Γ in cm⁻¹: 313 (×3). Its kinetic energy is 73% Li and 27% F. In a polar crystal these are the transverse frequencies.", "Each element's frequency in cm⁻¹, if one of its atoms moved in every primitive cell, all in step, with the other atoms held, as a root mean square over sites and directions: Li 268 and F 162. That leaves out the forces between an atom and its own copies, the nearest 2.9 Å away, so an atom that moved alone could be far faster. The root mean square of all the frequencies at Γ, with the three acoustic ones as zero, is 221 cm⁻¹."]}, "run_times": {"this_calculation": ["VASP, vdW-DF-cx forces in one displaced cell for Γ phonons, 2 runs (2 atoms, 8×8×8 k-mesh): 11 to 13 s each on 16 vCPUs."]}}